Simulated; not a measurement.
{"formula": "BaV3(BO3)4", "space_group": "P1", "property": "Bader charges", "method": {"name": "r²SCAN+U (U = 1 eV on V), with Bader's analysis of the density", "program": "our DFT code", "known_error": "In our tests on over 100 crystals, our DFT code's and VASP's mean charges of an element differed by 0.01 e in the median, and by about 0.3 e at most, in perchlorates, where our DFT code's match a calculation with all the electrons."}, "notes": ["Sites are numbered by element in the order of the structure's list, and are given only where an element's atoms differ by 0.05 e or more.", "A Bader charge is not an oxidation state: in a salt it's usually smaller, and in an alloy it also counts how the atoms share the space.", "Our own script averages the atoms' charges, and gives any maximum of the density on a bond between two like atoms of a non-metal or metalloid to those atoms.", "The remaining notes are on the crystal's structure and ground state.", "In our tests on oxides, the gap in r²SCAN with a U missed measured ones by 0.5 eV on average, and was about as often too wide as too narrow.", "r²SCAN+U can choose the wrong magnetic order, or give one to a crystal that really has none.", "With a U, an order of the d orbitals can distort a crystal far more than it really does."], "caution": "The crystal's structure or ground state is in some doubt; see the notes after the results.", "structure": {"cell": {"a": 6.088, "b": 6.166, "c": 6.182, "alpha": 103.59, "beta": 103.27, "gamma": 102.89}, "sites": [["Ba", "1a", 0, 0, 0], ["V", "1a", 0.4389, 0.9916, 0.5547], ["V", "1a", 0.5517, 0.4365, 0.9904], ["V", "1a", 0.993, 0.5435, 0.441], ["B", "1a", 0.0569, 0.4976, 0.9378], ["B", "1a", 0.4976, 0.9328, 0.0586], ["B", "1a", 0.502, 0.4975, 0.5034], ["B", "1a", 0.9381, 0.0529, 0.4995], ["O", "1a", 0.0242, 0.6023, 0.7735], ["O", "1a", 0.0844, 0.9072, 0.4943], ["O", "1a", 0.245, 0.4036, 0.981], ["O", "1a", 0.3507, 0.631, 0.4954], ["O", "1a", 0.3988, 0.9736, 0.2324], ["O", "1a", 0.4966, 0.0788, 0.9132], ["O", "1a", 0.5077, 0.3578, 0.6549], ["O", "1a", 0.6003, 0.7582, 0.0157], ["O", "1a", 0.6462, 0.4931, 0.3574], ["O", "1a", 0.7666, 0.0142, 0.6031], ["O", "1a", 0.9029, 0.4786, 0.0734], ["O", "1a", 0.9744, 0.2255, 0.3981]], "relaxed_in": "r²SCAN+U (U = 1 eV on V)", "starting_structure": "a calculated one from the Alexandria database"}, "values": {"mean_charges_e": {"Ba": 1.63, "V": 2.12, "B": 2.41, "O": -1.47}, "charges_of_unlike_sites_e": {"V1": 2.06, "V2": 2.24, "V3": 2.06, "O1": -1.51, "O2": -1.5, "O3": -1.38, "O4": -1.5, "O5": -1.5, "O6": -1.48, "O7": -1.41, "O8": -1.46, "O9": -1.46, "O10": -1.5, "O11": -1.48, "O12": -1.48}, "mean_basin_volumes_Å3": {"Ba": 20.9, "V": 7.8, "B": 1.5, "O": 13.3}}, "ground_state": {"method": "r²SCAN+U", "program": "our DFT code", "energy_above_hull_meV_per_atom": 73, "magnetic_order": "ferromagnetic"}, "notes_on_the_results": {"notes": ["The remaining notes are on the crystal's structure and ground state.", "The crystal's relaxation began in space group R32 with 20 atoms in the primitive cell, and didn't keep that symmetry."]}, "run_times": {"this_property": ["Our DFT code, r²SCAN+U single point with Bader charges (40 atoms, 224 k-points, spin-polarised): 10 min on 16 vCPUs (AMD EPYC)."]}}